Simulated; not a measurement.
{"fragment": "SiF2I2", "formula": "SiF2I2", "face": "CoSi₂(110)", "about": "Part of a network of reactions for the thermal atomic layer deposition of CoSi2 on itself. The slab was cut from the crystal at rev-vdW-DF2's lattice (a = 5.349 Å), and is 7.6 Å thick, with its lowest 60% of atoms held and Co and Si outermost. In rev-vdW-DF2 its surface energy is 16% above that of the lowest face that was tried, (111), at chemical potentials midway between those of the film's equilibria with its two neighbouring solids. In rev-vdW-DF2's tests of this slab with Cl, CO and an adatom, a finer k-mesh than the energies' moved an energy of adsorption by up to 0.03 eV (1.8%), a wider cell (where the site was the same) by 0.02 eV (1.3%), and more held layers by 0.03 eV (1.8%), where the percentages are of those energies' mean size.", "method": "Plane-wave PAW DFT. rev-vdW-DF2 made the structures and vibrations, from starts that learned potentials proposed, and r²SCAN+rVV10, optB88-vdW and RPBE are single points on those structures. optB88-vdW is close kin to rev-vdW-DF2, so their agreement shows little, and RPBE has no dispersion, so it binds large fragments too weakly. A star marks what is adsorbed. Each fragment is alone in its cell on a clean face, where a film that grows is crowded and rough. Energies are electronic, with no zero-point energy unless they say so. The slab is Co30Si60, with its lowest 54 atoms held, in a cell of 1.21 nm² by 27.5 Å, with a dipole correction. Its k-mesh is 2×2 shifted for structures and 3×3 shifted for energies, which are extrapolated from a Gaussian smearing of 0.2 eV. Each energy had a search for lower electronic states. rev-vdW-DF2's also tested for a magnet, and the other methods have spin only where it found one. Free molecules and solids were relaxed in rev-vdW-DF2 too, in cells and meshes of their own, and each method has one cutoff for them and the slab. Atoms count as bonded within 1.22 times the sum of their covalent radii plus 0.1 Å, and hollows of different stacking aren't told apart. Wavenumbers are with the slab held still, so by the reduced mass the stretch of a bond to one of its atoms is too low, by up to about half where that atom is much the lighter.", "search": "The learned potential PET-MAD relaxed 112 starts, which were made by bringing the free molecule down onto the face, so a form that lies behind a barrier isn't among them. It then tried 96 changes to the lowest. Another learned potential relaxed 144 more starts. DFT relaxed 5 of the proposed structures.", "known_errors": ["Against 9 binding energies of H, O and small molecules on Ru, Rh and Ir, derived from measurements, the mean absolute error was 0.33 eV (29% of the mean size) in rev-vdW-DF2, 0.49 (43%) in r²SCAN+rVV10, 0.33 (29%) in optB88-vdW and 0.29 (25%) in RPBE. In rev-vdW-DF2, all of them were too strong. RPBE's error is mostly that of NH₃ and two alkanes, which it binds too weakly or not at all. In rev-vdW-DF2, 7 differences between them of over 0.2 eV (0.61 on average) were 25% off, and 100% had the right sign. So rev-vdW-DF2 missed our pass mark (0.2 eV and 25%, with differences under 50% off and 85% right in sign). Trends between faces are barely tested. No measured case had a halogen, a precursor or a large ligand, or was on Mo or a compound.", "A random 75 early fragments were searched again, about three times as hard and from another seed. In rev-vdW-DF2 that found a state over 0.1 eV lower (3% of a mean formation energy) in 6 of them, by at most 0.8 eV. The larger ones among them had had about 50 to 65 starts on PET-MAD, where later ones have 112."], "adsorption_energy_eV": {"reaction": "SiF2I2(g) → SiF2I2*", "rev-vdW-DF2": -0.82, "r²SCAN+rVV10": -0.89, "optB88-vdW": -0.9, "RPBE": 0.13, "range": "1.03 eV, 150% of their mean size (0.08 eV without RPBE)", "signs": "differ, but only by RPBE's"}, "formation_energy_eV": {"reaction": "2 HF(g) + SiH4(g) + 2 HI(g) → SiF2I2* + 4 H2(g)", "rev-vdW-DF2": -4.58, "r²SCAN+rVV10": -4.88, "optB88-vdW": -4.79, "RPBE": -3.24, "range": "1.64 eV, 38% of their mean size (0.30 eV without RPBE)", "signs": "agree"}, "desorption": {"about": "Whole, by detailed balance with an ideal gas, assuming that every collision sticks with no barrier, on 15 sites a nm². It may react sooner. The adsorbate's atoms vibrate harmonically on a rigid slab, with imaginary modes and those under 50 cm⁻¹ raised to that, which understates the entropy of what is loosely bound.", "°C": [200, 300, 400], "rev-vdW-DF2_zero_point_change_on_adsorbing_eV": 0.01, "free_energy_of_adsorption_at_10_Pa_eV": {"rev-vdW-DF2": [0.49, 0.75, 1.01], "r²SCAN+rVV10": [0.42, 0.68, 0.94], "optB88-vdW": [0.42, 0.68, 0.93]}, "log10_rate_constant_per_s": {"rev-vdW-DF2": [8.9, 10.2, 11.1], "r²SCAN+rVV10": [8.1, 9.6, 10.6], "optB88-vdW": [8.1, 9.6, 10.6], "range": [0.8, 0.6, 0.5]}, "unbound_at_this_structure_or_too_weakly_bound_for_a_rate_in": ["RPBE"]}, "in_rev-vdW-DF2": {"bonded": "I to 1 Co (×2)", "bonds_to_the_slab_Å": {"I4–Co(s)": [2.73], "I5–Co(s)": [2.72]}, "own_bonds_Å": {"F1–Si2": 1.59, "Si2–F3": 1.59, "Si2–I4": 2.47, "Si2–I5": 2.47}, "bader_charge_e": 0.11, "bader_charges_e": {"F1": -0.85, "Si2": 2.45, "F3": -0.84, "I4": -0.33, "I5": -0.33}, "work_function_eV": {"clean": 5.09, "with_it": 4.64}, "d_band_centre_of_the_bonded_atoms_when_clean_eV": -1.17, "largest_move_of_a_slab_atom_Å": 0.13, "wavenumbers_cm-1": "22 23 36 40 58 63 87 146 165 179 185 335 404 835 918", "poses_and_their_eV_above_it_on_the_structures_mesh": [["I to 1 Co (×2)", 0.0], ["I to 1 Co", 0.14], ["I to 1 Co", 0.25]], "structure_Å": "F1 0.00 0.00 3.52; Si2 1.48 0.52 3.77; F3 1.70 0.60 5.35; I4 1.76 2.79 2.83; I5 3.12 -1.06 2.83; Co(s) 1.61 2.53 0.12; Co(s) 2.83 -0.95 0.12"}, "run_times": ["a search for a fragment's poses with the learned potential PET-MAD (95 atoms): 1,267 s on 16 vCPUs (Intel Xeon).", "relaxations with a learned potential, and not DFT (95 atoms): 19 s on one shared H100.", "rev-vdW-DF2 relaxation of a slab, 6 runs (90 to 95 atoms): 25 to 638 s each on 16 vCPUs (AMD EPYC, Intel Xeon).", "rev-vdW-DF2 single point on a slab, with a search for lower electronic states, 3 runs (90 to 95 atoms): 54 to 509 s each on 16 vCPUs (Intel Xeon).", "r²SCAN+rVV10 single point on a slab, with a search for lower electronic states, 2 runs (90 to 95 atoms): 262 to 836 s each on 16 vCPUs (Intel Xeon).", "optB88-vdW single point on a slab, with a search for lower electronic states, 2 runs (90 to 95 atoms): 58 to 86 s each on 16 vCPUs (AMD EPYC).", "RPBE single point on a slab, with a search for lower electronic states, 2 runs (90 to 95 atoms): 51 to 65 s each on 16 vCPUs (AMD EPYC).", "rev-vdW-DF2 force constants of an adsorbate by finite differences in the DFT code (95 atoms): 420 s on 16 vCPUs (AMD EPYC)."]}